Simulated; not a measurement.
{"formula": "KNaBa2(BO3)2", "space_group": "C2/m", "property": "effective masses", "method": {"name": "r²SCAN without spin–orbit coupling or phonons, as the bare bands' conductivity masses, averaged over each edge's carriers at 300 K", "program": "The DFT code and BoltzTraP2 26.3.1", "known_error": "We have no test on bands as narrow as its holes', whose masses depend strongly on the functional, and whose real carriers often hop as small polarons, while in our tests the electrons' masses of 12 semiconductors were 8% off HSE06's."}, "notes": ["A carrier's mass is the harmonic mean over directions.", "The distance to the next band is the least at one k-point, among the states within 0.1 eV of the edge.", "Coordinates of k are in the reciprocal axes of the conventional cell.", "The remaining notes are on the crystal's structure and ground state.", "The gap in r²SCAN is typically 20 to 30% too narrow, by our tests."], "structure": {"cell": {"a": 9.714, "b": 5.589, "c": 6.526, "beta": 100.76}, "sites": [["K", "2a", 0, 0, 0], ["Na", "2c", 0, 0, 0.5], ["Ba", "4i", 0.3296, 0, 0.2683], ["B", "4i", 0.3384, 0, 0.7338], ["O", "4i", 0.222, 0, 0.8279], ["O", "8j", 0.1032, 0.2877, 0.3187]], "relaxed_in": "r²SCAN", "starting_structure": "a calculated one from the Open Quantum Materials Database"}, "values": {"electron_mass_mₑ": 0.65, "electron_masses_by_direction_mₑ": {"at 11° from the normal to the ab plane": 0.44, "along b": 0.77, "at 11° from a": 0.94}, "electron_density_of_states_mass_mₑ": 0.67, "effective_density_of_conduction_states_at_300_K_per_cm3": 1.4e+19, "conduction_bottom_at": "Γ", "distance_to_the_next_conduction_band_eV": 1.78, "hole_mass_mₑ": 3.8, "hole_masses_by_direction_mₑ": {"at 9° from [10−1]": 2.3, "along b": 3.6, "at 21° from the normal to the ab plane": 12}, "hole_density_of_states_mass_mₑ": 3.9, "effective_density_of_valence_states_at_300_K_per_cm3": 1.9e+20, "valence_top_at": "zone-boundary point k = (0, 0, 0.5)", "distance_to_the_next_valence_band_eV": 0.11}, "ground_state": {"method": "r²SCAN", "program": "dft", "energy_above_hull_meV_per_atom": 0, "magnetic_order": "none"}, "run_times": {"this_property": ["r²SCAN single point with band energies, 5 runs (12 atoms, 48 k-points): from 6 s (bands at 201 k-points) to 14 s (bands at 320 k-points) on 16 vCPUs, summing to 44 s.", "BoltzTraP2, band interpolation and Boltzmann transport (12 atoms, 3 bands, 434 irreducible k-points): 11 s on 4 vCPUs (AMD EPYC).", "Together these used 12 vCPU-minutes."]}}